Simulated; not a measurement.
{"formula": "Sn0.952W0.048S2", "space_group": "P-3m1", "property": "random alloy", "of": {"alloy": "Sn1-xWxS2", "x": 0.048}, "method": {"name": "r²SCAN+rVV10 on a special quasirandom cell of 63 atoms, at 0 K and without the entropy of mixing; the gap is HSE06's without spin–orbit coupling, from that cell's highest filled level to its lowest empty one", "program": "The DFT code, and icet 4.0 for the arrangement", "known_error": "In our one test on a magnet of a 4d or 5d metal HSE06's gap was about 2 eV wider than the measured one, and in 44 magnetic insulators of 3d metals it missed by 0.7 eV on average."}, "notes": ["The gap is that of one small arrangement, whose outermost levels may lie on a few atoms, so it can differ in a larger cell.", "In our tests two codes' mixing energies differed by up to 1.3 meV per atom, which here would be 0.09 eV in the interaction parameter.", "Without a U, r²SCAN's gap in a compound with moments on an open d shell can be several times too narrow, or missing.", "Spin–orbit coupling is left out, though it is strong on W, and can change or remove the moments, and with them the order and any gap.", "The cell holds a single W atom, so it shows an isolated impurity and no clusters.", "The distances are means over each shared site's 6 nearest atoms.", "The formation energy is relative to grey Sn, bcc W and orthorhombic S₈."], "caution": "Some of these results are doubtful; see the notes after them.", "values": {"band_gap_eV": 1.19, "mixing_energy_meV_per_atom": 11.1, "interaction_parameter_eV_per_shared_site": 0.737, "formation_energy_eV_per_atom": -0.514, "net_spin_moment_μB_per_atom": 0.03, "mean_sizes_of_spin_moments_in_atomic_spheres_μB": {"W": 0.94}, "density_g_per_cm3": 4.48, "volume_Å3_per_atom": 22.97, "volume_above_vegards_law_percent": 0.6, "mean_nearest_neighbour_distances_Å": {"Sn–S": 2.57, "W–S": 2.45}}, "structure": {"cell": {"a": 3.661, "c": 5.937}, "sites": [[{"Sn": 0.952, "W": 0.048}, "1a", 0, 0, 0], ["S", "2d", "1/3", "2/3", 0.245]], "relaxed_in": "r²SCAN+rVV10", "starting_structure": "one between the relaxed SnS2 and WS2, both begun in the structure of SnS2, which is a measured one from the Crystallography Open Database"}, "ground_state": {"method": "r²SCAN+rVV10", "program": "dft", "energy_above_hull_meV_per_atom": 26}, "notes_on_the_results": {"notes": ["By a learned potential, WS2 would distort in this structure and gain 102 meV per atom. Its energy and volume leave that out, while the alloy's cell was free to distort, so the mixing energy may be too low, and the departure from Vegard's law may be the distortion's.", "Among measured and predicted phases the hull is of SnS2 (P-3m1) and WS2 (P6_3/mmc), and lies 15 meV per atom below the end members in this structure, from which the mixing energy is taken.", "Neither end member was found to have moments, and the cell was started with parallel spins on W. Another cell, which was started without spin, gave a mixing energy of 16.1 meV per atom, at x = 0.0476. No other start was tried, so a lower state may exist.", "One atom has most of the cell's spin, so the net moment is an isolated impurity's, and tells of no order.", "The structure is the supercell's average, in SnS2's symmetry, and the atoms lie up to 0.14 Å from its sites. A learned potential took the relaxation's first steps, and DFT finished it."]}, "run_times": {"this_property": ["The learned potential PET-MAD, first guess at the structure, which DFT may not use, 2 runs (3 atoms): 9 to 13 s each on 4 vCPUs (Intel Xeon).", "r²SCAN+rVV10 single point, 2 runs (3 atoms): 8 s (108 k-points) and 10 s (144 k-points, spin-polarised) on 4 vCPUs (AMD EPYC 7R43).", "r²SCAN+rVV10 relaxation, 2 runs (3 atoms): 5 s (144 k-points, 7 steps) and 12 s (700 k-points, 4 steps) on 4 vCPUs (Intel Xeon).", "r²SCAN+rVV10 single point with band energies, 3 runs (3 atoms, 196 k-points): from 3 s (bands at 15 k-points) to 5 s (bands at 127 k-points) on 4 vCPUs (Intel Xeon 6975P-C), summing to 12 s.", "r²SCAN+rVV10+SOC single point with band energies (3 atoms, 108 k-points, bands at 12 k-points): 4 s on 4 vCPUs (Intel Xeon 6975P-C).", "r²SCAN+rVV10 single point, 8 runs: from 6 s (3 atoms, 196 k-points, spin-polarised) to 11 s (6 atoms, 363 k-points, spin-polarised, light settings) on 4 vCPUs (Intel Xeon), summing to 63 s.", "r²SCAN+rVV10 single point, 4 runs: from 5 s (6 atoms, 432 k-points, spin-polarised, light settings) to 8.8 min (63 atoms, 120 k-points, spin-polarised) on 16 vCPUs (Intel Xeon), summing to 17 min.", "r²SCAN+rVV10 relaxation, 4 runs (3 atoms): from 9 s (375 k-points, 6 steps) to 19 s (240 k-points, spin-polarised, 12 steps) on 4 vCPUs (Intel Xeon), summing to 57 s.", "r²SCAN+rVV10 relaxation, 3 runs: from 11 s (3 atoms, 4,356 k-points, 6 steps) to 4.1 min (63 atoms, 36 k-points, spin-polarised, 2 steps) on 16 vCPUs (Intel Xeon), summing to 8.1 min.", "r²SCAN+rVV10 single point with band energies (3 atoms, 972 k-points, bands at 452 k-points): 13 s on 4 vCPUs (Intel Xeon).", "r²SCAN+rVV10 single point with band energies, 3 runs (63 atoms, 120 k-points, spin-polarised): from 13 min (bands at 15 k-points) to 19 min (bands at 96 k-points) on 16 vCPUs (Intel Xeon), summing to 50 min.", "The learned potential PET-OMat, relaxations of the shaken end members, with the choice of their supercell (63 atoms): 35 s on 4 vCPUs (Intel Xeon).", "icet and the learned potential PET-OMat, search for a special quasirandom structure, and its relaxation to start DFT from (63 atoms): 40 s on 4 vCPUs (Intel Xeon).", "r²SCAN+rVV10 relaxation, unconverged, 3 runs (63 atoms, 36 k-points, 6 steps): from 4.8 min to 11 min (spin-polarised) on 16 vCPUs (Intel Xeon), summing to 21 min.", "HSE06 single point with band energies (63 atoms, 4 k-points, bands at 3 k-points, spin-polarised): 3.7 min on 32 vCPUs (Intel Xeon).", "Together these used 28 vCPU-hours.", "Of these, the runs added for a random alloy's supercell (methods run: a learned potential, r²SCAN+rVV10, HSE06) used 28 vCPU-hours.", "A calculation may also rest on runs that weren't added for it.", "Its runs, timed or not, include those on its pure end members."]}}